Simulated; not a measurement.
{"formula": "C14H28Al4B2Br14N4", "space_group": "P-1", "property": "refractive index and optical absorption", "method": {"name": "r²SCAN+rVV10 by independent particles, moved to HSE06's gap, without excitons, local fields, phonons or spin–orbit coupling", "program": "dft", "known_error": "In our tests on three crystals of molecules or rare-gas atoms the refractive index was 6 to 9% too high, partly because their relaxed cells are denser than the measured ones."}, "notes": ["Local fields, which are strong in a molecule or a molecular ion, would lower the index most along its bonds, and can halve the birefringence.", "The onsets rest on HSE06's gap, which is too narrow in such crystals, and leave out excitons, which lower a real edge and so take back much of that error, or reverse it. In our two tests, that gap lay 0.3 and 0.4 eV above the measured edge of absorption.", "Coordinates of k are in the reciprocal axes of the conventional cell.", "The remaining notes are on the crystal's structure and ground state.", "In a crystal of molecules, the gap in r²SCAN+rVV10 was typically 35 to 45% narrower than by G₀W₀ in our tests."], "structure": {"cell": {"a": 9.431, "b": 9.327, "c": 11.432, "alpha": 97.22, "beta": 92.41, "gamma": 93.23}, "sites": [["N", "2i", 0.0004, 0.3667, 0.2156], ["N", "2i", 0.152, 0.2916, 0.3373], ["H", "2i", 0.06, 0.2977, 0.9719], ["H", "2i", 0.0663, 0.4032, 0.6127], ["H", "2i", 0.0721, 0.8294, 0.9928], ["H", "2i", 0.0816, 0.4361, 0.8131], ["H", "2i", 0.0919, 0.5583, 0.5034], ["H", "2i", 0.1066, 0.1239, 0.9955], ["H", "2i", 0.1208, 0.5822, 0.9279], ["H", "2i", 0.1734, 0.2029, 0.4962], ["H", "2i", 0.2117, 0.5766, 0.7956], ["H", "2i", 0.2549, 0.0166, 0.2682], ["H", "2i", 0.2591, 0.0471, 0.1191], ["H", "2i", 0.2648, 0.3756, 0.4952], ["H", "2i", 0.3313, 0.2204, 0.4178], ["H", "2i", 0.3795, 0.1469, 0.2244], ["Al", "2i", 0.2626, 0.9811, 0.7092], ["Al", "2i", 0.4777, 0.6506, 0.2055], ["B", "2i", 0.0058, 0.4976, 0.5765], ["C", "2i", 0.0387, 0.2104, 0.0253], ["C", "2i", 0.0502, 0.3869, 0.3297], ["C", "2i", 0.0694, 0.2593, 0.1522], ["C", "2i", 0.1103, 0.5516, 0.833], ["C", "2i", 0.1664, 0.212, 0.2296], ["C", "2i", 0.2348, 0.2715, 0.4436], ["C", "2i", 0.2704, 0.0997, 0.2099], ["Br", "2i", 0.0635, 0.1089, 0.7148], ["Br", "2i", 0.2388, 0.6647, 0.1716], ["Br", "2i", 0.2487, 0.8093, 0.5464], ["Br", "2i", 0.3304, 0.8966, 0.8796], ["Br", "2i", 0.3833, 0.3261, 0.9492], ["Br", "2i", 0.4619, 0.1305, 0.6531], ["Br", "2i", 0.4744, 0.532, 0.6862]], "relaxed_in": "r²SCAN+rVV10", "starting_structure": "a measured one from the Crystallography Open Database"}, "values": {"refractive_index_at_long_wavelengths": 1.74, "electronic_permittivity": 3.02, "refractive_index_at_589_nm": 1.78, "refractive_index_at_589_nm_by_polarisation": {"at 44° from b": 1.69, "at 46° from a": 1.77, "at 40° from c": 1.88}, "birefringence_at_long_wavelengths": 0.145, "birefringence_at_589_nm": 0.195, "abbe_number": 20, "onset_of_direct_absorption_at_1_per_μm_eV": 3.64, "onset_above_band_gap_eV": 0.02, "onset_of_direct_absorption_at_10_per_μm_eV": 3.64, "direct_absorption_at_589_nm_per_μm": 0, "efficiency_of_an_ideal_solar_cell_0.5_μm_thick_by_direct_absorption_percent": 0.5}, "ground_state": {"method": "r²SCAN+rVV10", "program": "dft", "energy_above_hull_meV_per_atom": 139, "magnetic_order": "none"}, "notes_on_the_results": {"notes": ["Every transition is moved up by 0.72 eV, which makes the least direct gap 3.64 eV, as in HSE06. That is also its band gap, to within 0.02 eV.", "The transition across r²SCAN+rVV10's least direct gap, at the zone-boundary point k = (0, 0, 0.5), is allowed: its Kane energy 2|p|²/m is 1.47 eV, as a mean over polarisations.", "Some polarisation reaches 1 per μm at 3.64 eV, and each has done so by 4.70 eV. But they don't all reach it at once until 6.07 eV.", "Up to 11 eV, the mean ε₂, smoothed by 0.1 eV, has peaks of 0.32 at 5.6 eV, 3.7 at 8.6 eV and 3.9 at 9.4 eV."]}, "run_times": {"this_property": ["HSE06 single point with band energies (66 atoms, 6 k-points, bands at 6 k-points): 32 s on 32 vCPUs (Intel Xeon).", "r²SCAN+rVV10 single point with independent-particle optics (66 atoms, 18 k-points, 316 bands, k·p interpolation between the k-points): 1.9 min on 16 vCPUs (Intel Xeon).", "r²SCAN+rVV10 single point with independent-particle optics (66 atoms, 18 k-points, 1 k-point for the optics, 105 empty bands): 45 s on 16 vCPUs (Intel Xeon).", "Together these used 60 vCPU-minutes."]}}